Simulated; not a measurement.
{"subject": "Diffusion of Cl along the coincidence interface of Cu(111) with Mo(110)", "series": ["Solutes and the host's own atoms diffusing along the coincidence interface of Cu(111) with Mo(110), in which the moving element changes", "Diffusion of Cl along interfaces of Cu (fcc), in which the liner or cap changes"], "method": "Plane-wave PAW r²SCAN, at a cutoff of 450 eV, with no spin–orbit coupling, zero-point energy, tunnelling or entropy. The periodic cell has 184 sites and one defect, 8.8 Å from its images. Its size is fixed, as are the atoms at its second interface, 12.6 Å away through the Cu and 9.0 Å on the other side. The perfect crystal's cell has 108 sites, and meshes that are about as dense. A learned potential proposed the defect's forms and the hops between them, some of several atoms at once, from 4.5 Å into the Cu, where heights are negative, to 1.0 Å beyond the interface. The guest wasn't tried on the sites of the Mo or inside that, where it may lie lower. An optimiser of ours then relaxed on r²SCAN's forces the forms that might be lowest, and the forms and saddles of the lowest routes, aiming at 0.03 eV/Å, on 3 k-points and with a Gaussian smearing of 0.25 eV. Those runs had no spin. It passed by those of the host's hops that the potential, corrected by the case's DFT results, put about 0.3 eV or more under their route's top. Hops in which atoms pass from site to site in a ring round the cell were left out. Each relaxed hop was traced from end to end, in steps that move no atom by more than about 1 Å, so a short one may have no points but its ends and its top. No frequencies were calculated. Each energy is a single point on 24 k-points, with a search for lower electronic states, extrapolated from a smearing of 0.15 eV. There the program solves a few k-points and interpolates to the rest, and the search's trials take a coarser mesh. The other methods are such single points on r²SCAN's deciding structures, on 24 k-points, scaled to their own volume of Cu: PBEsol (390 eV, lengths × 0.9964) and RPBE (390 eV, lengths × 1.0269). Lengths, charges and moments are r²SCAN's. A route is a chain of hops that carries Cl on without end, at least partly along the named direction, and its migration barrier is its highest point over that defect's lowest form. A guest and its vacancy or extra atom travel together, within about half the cell's width, so routes on which they part are left out. Each activation energy counts from the lowest state in its own cell, so where the interface binds the mover it can have a higher one than the crystal and still carry more. An activation energy adds the cost of forming that defect from the lowest state of Cl in the same cell, with the host's atoms taken from or given to the perfect crystal.", "known_errors": "In random cases without a gap, a second search, twice as hard and on another potential, changed the easiest direction's value by 0.03 eV on average (2% of the mean value), and by over 0.1 eV in 4 of 32, and the other direction's by 0.02 eV on average (1% of the mean value), and by over 0.1 eV in 3 of 32. In tests, mostly of metals' grain boundaries, a new search in a cell of about twice the area changed the easiest direction's value by 0.15 eV on average (8% of the mean value), and by over 0.1 eV in 7 of 12, and the other direction's by 0.13 eV on average (6% of the mean value), and by over 0.1 eV in 3 of 11. One ordered boundary or interface at 0 K isn't a real one, which is more disordered and has many routes.", "lab_check": "This sort missed its lab check, of activation energies along wires' interfaces. Differences between liners or caps were off by 0.39 eV, or 128% of their measured size. Real liners and caps are often amorphous, and ours are crystals.", "clean_interface": {"method": "r²SCAN", "surface_cells_of_wire_and_partner": [10, 8], "angle_between_their_shortest_lattice_vectors_deg": 5.3, "wire_strain_percent": 0, "partner_principal_strains_percent": [0.3, -1.7], "wire_thickness_A": 12.6, "partner_thickness_A": 9.0, "wire_atoms_in_a_full_layer": 20, "wire_atoms_added_at_the_interface": 0, "wires_outer_layers": [{"atoms": 20, "spacing_from_the_partners_first_layer_A": 2.26}], "pairs_across_the_interface": {"Cu-Mo": {"shortest_A": 2.63, "within_3.43_A": {"pairs_per_nm2": 54.2, "mean_A": 2.83}}}, "work_of_separation_J_m2": 3.59, "work_of_parting_one_layer_within_the_wire_J_m2": 3.09, "found_by": "learned potentials' searches over translations and the number of the wire's atoms, with the lowest forms relaxed in r²SCAN. The orientation and termination were chosen, and the interface was kept sharp."}, "doubts": ["Some of these results are doubtful; see the notes after them."], "in_the_perfect_crystal": [{"defect": "Cl on a site", "searched": {"PET-MAD": {"starts": 5, "forms": 1}, "r²SCAN": {"forms": 1}}, "forms": [{"form": "A", "Cl": {"neighbours_A": {"Cu": [2.6, 2.6, 2.6, 2.61, 2.61, 2.61, 2.61, 2.62, 2.62, 2.62, 2.62, 2.62]}, "next_atom_beyond_those_A": 3.58, "Voronoi_volume_A3": 12.6, "from_the_nearest_Cu_site_A": 0.01, "Bader_charge_e": -0.61}, "over_the_lowest_form_eV": {"r²SCAN": 0.0}}], "lowest_form_over_the_lowest_state_of_Cl_here_eV": {"r²SCAN": 0.0, "PBEsol": 0.0, "RPBE": 0.0}}, {"defect": "Cl in place of Cu, with one Cu vacancy", "searched": {"PET-MAD": {"starts": 20, "forms": 5, "paths": 17}, "r²SCAN": {"forms": 2, "paths": 1, "further_tops_looked_at": 3}}, "forms": [{"form": "A", "Cl": {"neighbours_A": {"Cu": [2.33, 2.33, 2.33, 2.33]}, "next_atom_beyond_those_A": 2.82, "Voronoi_volume_A3": 15.1, "from_the_nearest_Cu_site_A": 1.17, "Bader_charge_e": -0.59}, "emptiest_Cu_site_before_it_was_emptied": {"neighbours_A": {"Cu": [2.53, 2.53, 2.53, 2.53, 2.53, 2.53, 2.53, 2.53, 2.53, 2.53, 2.53, 2.53]}, "next_atom_beyond_those_A": 3.58, "Voronoi_volume_A3": 11.4}, "nearest_atom_to_that_site_now_A": 1.36, "Cl_to_that_A": 1.36, "over_the_lowest_form_eV": {"r²SCAN": 0.0}}, {"form": "B", "Cl": {"neighbours_A": {"Cu": [2.58, 2.58, 2.59, 2.59, 2.6, 2.6, 2.61, 2.62, 2.63, 2.63, 2.67, 2.68]}, "next_atom_beyond_those_A": 3.56, "Voronoi_volume_A3": 12.6, "from_the_nearest_Cu_site_A": 0.04, "Bader_charge_e": -0.61}, "emptiest_Cu_site_before_it_was_emptied": {"neighbours_A": {"Cu": [2.53, 2.53, 2.53, 2.53, 2.53, 2.53, 2.53, 2.53, 2.53, 2.53, 2.53, 2.53]}, "next_atom_beyond_those_A": 3.58, "Voronoi_volume_A3": 11.4}, "nearest_atom_to_that_site_now_A": 2.43, "Cl_to_that_A": 4.42, "over_the_lowest_form_eV": {"r²SCAN": 0.86}}], "lowest_form_over_the_lowest_state_of_Cl_here_eV": {"r²SCAN": 0.28, "PBEsol": 0.47, "RPBE": 0.24}, "main_hops": [{"hop": 1, "between_forms": ["A", "B"], "atoms_that_move_A": [["Cu", 2.44], ["Cl", 1.21]], "Cl_at_the_top": {"neighbours_A": {"Cu": [2.37, 2.4, 2.42, 2.52, 2.59, 2.71, 2.75, 2.82, 2.86, 2.86, 2.94]}, "next_atom_beyond_those_A": 3.04, "Voronoi_volume_A3": 13.3, "Bader_charge_e": -0.6}, "top_over_its_two_ends_eV": {"r²SCAN": [1.16, 0.3]}, "top_over_the_lowest_form_eV": {"r²SCAN": 1.16}}], "lowest_route_in_any_direction": {"hops_in_a_repeat": 7, "repeat_A": 2.53, "highest_hop": 1, "migration_barrier_eV": {"r²SCAN": 1.16, "PBEsol": 1.12, "RPBE": 1.01}}}, {"defect": "Cl as an interstitial, or on a site beside an interstitial Cu atom", "not_calculated": "The learned potential put this defect's forms, and any routes that it found, over 1 eV above another's."}], "at_the_interface": [{"defect": "Cl on a site", "searched": {"PET-MAD": {"starts": 28, "forms": 12}, "r²SCAN": {"forms": 6}}, "forms": [{"form": "A", "Cl": {"height_A": -0.87, "neighbours_A": {"Cu": [2.44, 2.46, 2.61, 2.67, 2.76, 2.81, 2.81, 2.87, 2.87], "Mo": [2.45, 2.45]}, "next_atom_beyond_those_A": 3.32, "Voronoi_volume_A3": 13.3, "from_the_nearest_Cu_site_A": 0.33, "Bader_charge_e": -0.68}, "over_the_lowest_form_eV": {"r²SCAN": 0.0}}, {"form": "B", "Cl": {"height_A": -0.64, "neighbours_A": {"Mo": [2.38, 2.47, 2.68], "Cu": [2.4, 2.62, 2.71, 2.74, 2.8, 2.82, 2.9, 2.96]}, "next_atom_beyond_those_A": 3.15, "Voronoi_volume_A3": 13.6, "from_the_nearest_Cu_site_A": 0.47, "Bader_charge_e": -0.69}, "over_the_lowest_form_eV": {"r²SCAN": 0.06}}, {"form": "C", "Cl": {"height_A": -0.63, "neighbours_A": {"Mo": [2.38, 2.46, 2.62], "Cu": [2.41, 2.58, 2.73, 2.79, 2.8, 2.85, 2.95]}, "next_atom_beyond_those_A": 3.06, "Voronoi_volume_A3": 13.8, "from_the_nearest_Cu_site_A": 0.55, "Bader_charge_e": -0.69}, "over_the_lowest_form_eV": {"r²SCAN": 0.07}}, {"form": "D", "Cl": {"height_A": -0.59, "neighbours_A": {"Mo": [2.38, 2.52, 2.52], "Cu": [2.56, 2.57, 2.72, 2.72, 2.8, 2.81, 2.96, 2.96]}, "next_atom_beyond_those_A": 3.19, "Voronoi_volume_A3": 13.8, "from_the_nearest_Cu_site_A": 0.47, "Bader_charge_e": -0.69}, "over_the_lowest_form_eV": {"r²SCAN": 0.07}}, {"form": "E", "Cl": {"height_A": -0.6, "neighbours_A": {"Mo": [2.38, 2.5, 2.51], "Cu": [2.57, 2.58, 2.72, 2.73, 2.8, 2.81, 2.94]}, "next_atom_beyond_those_A": 3.14, "Voronoi_volume_A3": 13.9, "from_the_nearest_Cu_site_A": 0.52, "Bader_charge_e": -0.7}, "over_the_lowest_form_eV": {"r²SCAN": 0.08}}], "lowest_form_over_the_lowest_state_of_Cl_here_eV": {"r²SCAN": 0.0, "PBEsol": 0.0, "RPBE": 0.0}}, {"defect": "Cl in place of Cu, with one Cu vacancy", "searched": {"PET-MAD": {"starts": 292, "forms": 219, "paths": 680}, "r²SCAN": {"forms": 20, "paths": 17, "further_tops_looked_at": 17}}, "forms": [{"form": "A", "Cl": {"height_A": -0.64, "neighbours_A": {"Cu": [2.43, 2.59, 2.71], "Mo": [2.46, 2.48, 2.59]}, "next_atom_beyond_those_A": 3.06, "Voronoi_volume_A3": 16.0, "from_the_nearest_Cu_site_A": 1.09, "Bader_charge_e": -0.68}, "emptiest_Cu_site_before_it_was_emptied": {"height_A": -1.18, "neighbours_A": {"Cu": [2.38, 2.42, 2.51, 2.52, 2.53, 2.53, 2.54, 2.63, 2.66], "Mo": [2.66, 2.67]}, "next_atom_beyond_those_A": 3.38, "Voronoi_volume_A3": 12.2}, "nearest_atom_to_that_site_now_A": 1.54, "Cl_to_that_A": 1.54, "over_the_lowest_form_eV": {"r²SCAN": 0.0}}, {"form": "B", "Cl": {"height_A": -0.64, "neighbours_A": {"Mo": [2.44, 2.51, 2.57], "Cu": [2.48, 2.54, 2.74]}, "next_atom_beyond_those_A": 3.08, "Voronoi_volume_A3": 15.9, "from_the_nearest_Cu_site_A": 0.81, "Bader_charge_e": -0.68}, "emptiest_Cu_site_before_it_was_emptied": {"height_A": -1.16, "neighbours_A": {"Cu": [2.38, 2.41, 2.48, 2.51, 2.52, 2.55, 2.58, 2.64, 2.66], "Mo": [2.64, 2.68]}, "next_atom_beyond_those_A": 3.34, "Voronoi_volume_A3": 12.2}, "nearest_atom_to_that_site_now_A": 1.81, "Cl_to_that_A": 1.81, "over_the_lowest_form_eV": {"r²SCAN": 0.07}}, {"form": "C", "Cl": {"height_A": -0.64, "neighbours_A": {"Cu": [2.41, 2.58, 2.7], "Mo": [2.45, 2.48, 2.71, 2.89]}, "next_atom_beyond_those_A": 3.25, "Voronoi_volume_A3": 16.1, "from_the_nearest_Cu_site_A": 1.18, "Bader_charge_e": -0.68}, "emptiest_Cu_site_before_it_was_emptied": {"height_A": -1.18, "neighbours_A": {"Cu": [2.38, 2.42, 2.51, 2.52, 2.53, 2.53, 2.54, 2.63, 2.66], "Mo": [2.66, 2.67]}, "next_atom_beyond_those_A": 3.38, "Voronoi_volume_A3": 12.2}, "nearest_atom_to_that_site_now_A": 1.48, "Cl_to_that_A": 1.48, "over_the_lowest_form_eV": {"r²SCAN": 0.07}}, {"form": "D", "Cl": {"height_A": -0.87, "neighbours_A": {"Cu": [2.29, 2.39, 2.6], "Mo": [2.43, 2.5]}, "next_atom_beyond_those_A": 2.97, "Voronoi_volume_A3": 15.9, "from_the_nearest_Cu_site_A": 1.01, "Bader_charge_e": -0.66}, "emptiest_Cu_site_before_it_was_emptied": {"height_A": -1.18, "neighbours_A": {"Cu": [2.38, 2.42, 2.51, 2.52, 2.53, 2.53, 2.54, 2.63, 2.66], "Mo": [2.66, 2.67]}, "next_atom_beyond_those_A": 3.38, "Voronoi_volume_A3": 12.2}, "nearest_atom_to_that_site_now_A": 1.6, "Cl_to_that_A": 1.6, "over_the_lowest_form_eV": {"r²SCAN": 0.27}}, {"form": "E", "Cl": {"height_A": -0.65, "neighbours_A": {"Mo": [2.43, 2.52, 2.62], "Cu": [2.46, 2.54, 2.74]}, "next_atom_beyond_those_A": 3.02, "Voronoi_volume_A3": 16.1, "from_the_nearest_Cu_site_A": 0.78, "Bader_charge_e": -0.68}, "emptiest_Cu_site_before_it_was_emptied": {"height_A": -1.14, "neighbours_A": {"Cu": [2.42, 2.49, 2.51, 2.52, 2.55, 2.58, 2.58, 2.58, 2.63], "Mo": [2.64, 2.73, 3.07]}, "next_atom_beyond_those_A": 3.49, "Voronoi_volume_A3": 12.4}, "nearest_atom_to_that_site_now_A": 1.89, "Cl_to_that_A": 1.97, "over_the_lowest_form_eV": {"r²SCAN": 0.28}}, {"form": "F", "Cl": {"height_A": -0.94, "neighbours_A": {"Cu": [2.35, 2.43, 2.55, 2.69, 2.74, 2.81, 2.85], "Mo": [2.39, 2.64]}, "next_atom_beyond_those_A": 3.13, "Voronoi_volume_A3": 14.1, "from_the_nearest_Cu_site_A": 0.37, "Bader_charge_e": -0.68}, "emptiest_Cu_site_before_it_was_emptied": {"height_A": -1.18, "neighbours_A": {"Cu": [2.38, 2.42, 2.51, 2.52, 2.53, 2.53, 2.54, 2.63, 2.66], "Mo": [2.66, 2.67]}, "next_atom_beyond_those_A": 3.38, "Voronoi_volume_A3": 12.2}, "nearest_atom_to_that_site_now_A": 2.05, "Cl_to_that_A": 2.37, "over_the_lowest_form_eV": {"r²SCAN": 0.48}}, {"form": "G", "Cl": {"height_A": -0.94, "neighbours_A": {"Cu": [2.36, 2.42, 2.57, 2.71, 2.79, 2.81, 2.95], "Mo": [2.39, 2.64]}, "next_atom_beyond_those_A": 3.08, "Voronoi_volume_A3": 14.3, "from_the_nearest_Cu_site_A": 0.39, "Bader_charge_e": -0.67}, "emptiest_Cu_site_before_it_was_emptied": {"height_A": -1.18, "neighbours_A": {"Cu": [2.38, 2.42, 2.51, 2.52, 2.53, 2.53, 2.54, 2.63, 2.66], "Mo": [2.66, 2.67]}, "next_atom_beyond_those_A": 3.38, "Voronoi_volume_A3": 12.2}, "nearest_atom_to_that_site_now_A": 2.1, "Cl_to_that_A": 2.39, "over_the_lowest_form_eV": {"r²SCAN": 0.53}}, {"form": "H", "Cl": {"height_A": -0.89, "neighbours_A": {"Mo": [2.38, 2.64, 3.06], "Cu": [2.4, 2.45, 2.6, 2.8, 2.8, 2.81, 2.95, 3.01]}, "next_atom_beyond_those_A": 3.59, "Voronoi_volume_A3": 14.5, "from_the_nearest_Cu_site_A": 0.41, "Bader_charge_e": -0.67}, "emptiest_Cu_site_before_it_was_emptied": {"height_A": -1.14, "neighbours_A": {"Cu": [2.42, 2.49, 2.51, 2.52, 2.55, 2.58, 2.58, 2.58, 2.63], "Mo": [2.64, 2.73, 3.07]}, "next_atom_beyond_those_A": 3.49, "Voronoi_volume_A3": 12.4}, "nearest_atom_to_that_site_now_A": 1.98, "Cl_to_that_A": 2.43, "over_the_lowest_form_eV": {"r²SCAN": 0.76}}], "lowest_form_over_the_lowest_state_of_Cl_here_eV": {"r²SCAN": 0.06, "PBEsol": 0.26, "RPBE": 0.19}, "main_hops": [{"hop": 1, "between_forms": ["G", "D"], "atoms_that_move_A": [["Cu", 2.62], ["Cl", 2.01]], "Cl_at_the_top": {"height_A": -0.86, "neighbours_A": {"Cu": [2.33, 2.37, 2.55, 2.69, 2.86, 2.87, 2.93], "Mo": [2.45, 2.52]}, "next_atom_beyond_those_A": 2.98, "Voronoi_volume_A3": 13.6, "Bader_charge_e": -0.7}, "top_over_its_two_ends_eV": {"r²SCAN": [0.68, 0.93]}, "top_over_the_lowest_form_eV": {"r²SCAN": 1.21}}, {"hop": 2, "between_forms": ["one that isn't listed", "one that isn't listed"], "atoms_that_move_A": [["Cu", 2.72], ["Cl", 0.95]], "Cl_at_the_top": {"height_A": -0.78, "neighbours_A": {"Cu": [2.25, 2.33, 2.69, 2.71], "Mo": [2.43, 2.53, 2.82]}, "next_atom_beyond_those_A": 2.96, "Voronoi_volume_A3": 13.9, "Bader_charge_e": -0.7}, "top_over_the_lowest_form_eV": {"r²SCAN": 1.25}}, {"hop": 3, "between_forms": ["one that isn't listed", "A"], "atoms_that_move_A": [["Cu", 2.73], ["Cu", 2.07], ["Cl", 1.67]], "Cl_at_the_top": {"height_A": -0.72, "neighbours_A": {"Cu": [2.28, 2.72, 2.8], "Mo": [2.43, 2.5, 2.54]}, "next_atom_beyond_those_A": 2.94, "Voronoi_volume_A3": 15.0, "Bader_charge_e": -0.7}, "top_over_the_lowest_form_eV": {"r²SCAN": 1.27}}, {"hop": 4, "between_forms": ["H", "E"], "atoms_that_move_A": [["Cu", 2.69], ["Cu", 2.66], ["Cl", 0.95], ["Cu", 0.94], ["Cu", 0.82]], "Cl_at_the_top": {"height_A": -0.94, "neighbours_A": {"Cu": [2.37, 2.47, 2.47, 2.71, 2.78, 2.8, 2.95], "Mo": [2.43, 2.51]}, "next_atom_beyond_those_A": 3.33, "Voronoi_volume_A3": 14.1, "Bader_charge_e": -0.68}, "top_over_its_two_ends_eV": {"r²SCAN": [0.53, 1.01]}, "top_over_the_lowest_form_eV": {"r²SCAN": 1.29}}, {"hop": 5, "between_forms": ["F", "A"], "atoms_that_move_A": [["Cu", 2.68], ["Cu", 2.0], ["Cl", 1.12]], "Cl_at_the_top": {"height_A": -0.69, "neighbours_A": {"Cu": [2.3, 2.68, 2.87, 2.94], "Mo": [2.42, 2.49, 2.54]}, "next_atom_beyond_those_A": 2.95, "Voronoi_volume_A3": 14.9, "Bader_charge_e": -0.7}, "top_over_its_two_ends_eV": {"r²SCAN": [0.82, 1.3]}, "top_over_the_lowest_form_eV": {"r²SCAN": 1.3}}], "lowest_route_along_[-101]": {"hops_in_a_repeat": 25, "repeat_A": {"[-101]": 12.64, "[1-21]": 0.0}, "highest_hop": 4, "migration_barrier_eV": {"r²SCAN": 1.29, "PBEsol": 1.27, "RPBE": 1.07}}, "lowest_route_along_[1-21]": {"hops_in_a_repeat": 9, "repeat_A": {"[-101]": 0.0, "[1-21]": 4.38}, "highest_hop": 5, "migration_barrier_eV": {"r²SCAN": 1.3, "PBEsol": 1.31, "RPBE": 1.07}}}, {"defect": "Cl as an interstitial, or on a site beside an interstitial Cu atom", "searched": {"PET-MAD": {"starts": 179, "forms": 60, "paths": 695}, "r²SCAN": {"forms": 10, "paths": 14, "further_tops_looked_at": 33}}, "forms": [{"form": "A", "Cl": {"height_A": 0.09, "neighbours_A": {"Cu": [2.14, 2.33, 2.34], "Mo": [2.28, 2.28, 2.47, 2.5]}, "next_atom_beyond_those_A": 3.1, "Voronoi_volume_A3": 11.4, "from_the_nearest_Cu_site_A": 1.46, "Bader_charge_e": -0.9}, "over_the_lowest_form_eV": {"r²SCAN": 0.0}}, {"form": "B", "Cl": {"height_A": 0.1, "neighbours_A": {"Cu": [2.14, 2.24, 2.47], "Mo": [2.27, 2.28, 2.47, 2.49]}, "next_atom_beyond_those_A": 2.95, "Voronoi_volume_A3": 11.4, "from_the_nearest_Cu_site_A": 1.55, "Bader_charge_e": -0.9}, "over_the_lowest_form_eV": {"r²SCAN": 0.05}}, {"form": "C", "Cl": {"height_A": 0.12, "neighbours_A": {"Cu": [2.14, 2.31, 2.32], "Mo": [2.28, 2.28, 2.47, 2.49]}, "next_atom_beyond_those_A": 3.1, "Voronoi_volume_A3": 11.3, "from_the_nearest_Cu_site_A": 1.42, "Bader_charge_e": -0.9}, "over_the_lowest_form_eV": {"r²SCAN": 0.1}}, {"form": "D", "Cl": {"height_A": 0.13, "neighbours_A": {"Cu": [2.15, 2.22, 2.46], "Mo": [2.27, 2.28, 2.47, 2.48]}, "next_atom_beyond_those_A": 2.97, "Voronoi_volume_A3": 11.3, "from_the_nearest_Cu_site_A": 1.51, "Bader_charge_e": -0.9}, "over_the_lowest_form_eV": {"r²SCAN": 0.12}}, {"form": "E", "Cl": {"height_A": -0.28, "neighbours_A": {"Cu": [2.1, 2.18, 2.36, 2.69], "Mo": [2.25, 2.36, 2.43]}, "next_atom_beyond_those_A": 3.15, "Voronoi_volume_A3": 11.5, "from_the_nearest_Cu_site_A": 1.4, "Bader_charge_e": -0.81}, "host_atoms_well_off_their_sites": 1, "over_the_lowest_form_eV": {"r²SCAN": 0.53}}], "lowest_form_over_the_lowest_state_of_Cl_here_eV": {"r²SCAN": 1.54, "PBEsol": 1.4, "RPBE": 1.08}, "main_hops": [{"hop": 1, "between_forms": ["C", "E"], "atoms_that_move_A": [["Cl", 2.04]], "Cl_at_the_top": {"height_A": -0.28, "neighbours_A": {"Cu": [2.06, 2.32, 2.47, 2.61], "Mo": [2.25, 2.3, 2.57]}, "next_atom_beyond_those_A": 3.02, "Voronoi_volume_A3": 11.8, "Bader_charge_e": -0.79}, "top_over_its_two_ends_eV": {"r²SCAN": [0.91, 0.48]}, "top_over_the_lowest_form_eV": {"r²SCAN": 1.01}}, {"hop": 2, "between_forms": ["A", "B"], "atoms_that_move_A": [["Cl", 2.7]], "Cl_at_the_top": {"height_A": -0.16, "neighbours_A": {"Cu": [2.06, 2.53, 2.59], "Mo": [2.25, 2.28, 2.4]}, "next_atom_beyond_those_A": 2.83, "Voronoi_volume_A3": 12.2, "Bader_charge_e": -0.79}, "top_over_its_two_ends_eV": {"r²SCAN": [1.1, 1.05]}, "top_over_the_lowest_form_eV": {"r²SCAN": 1.1}}], "lowest_route_along_[-101]": {"hops_in_a_repeat": 12, "repeat_A": {"[-101]": 12.64, "[1-21]": 0.0}, "highest_hop": 1, "migration_barrier_eV": {"r²SCAN": 1.01, "PBEsol": 1.09, "RPBE": 0.85}}, "lowest_route_along_[1-21]": {"hops_in_a_repeat": 3, "repeat_A": {"[-101]": 0.0, "[1-21]": 4.38}, "highest_hop": 2, "migration_barrier_eV": {"r²SCAN": 1.1, "PBEsol": 1.16, "RPBE": 0.86}}}], "result": {"in the perfect crystal": {"carried_in_r²SCAN_by": "Cl in place of Cu, with one Cu vacancy", "activation_energy_eV": {"r²SCAN": 1.44, "PBEsol": 1.6, "RPBE": 1.24}}, "along [-101]": {"carried_in_r²SCAN_by": "Cl in place of Cu, with one Cu vacancy", "activation_energy_eV": {"r²SCAN": 1.35, "PBEsol": 1.53, "RPBE": 1.25}}, "along [1-21]": {"carried_in_r²SCAN_by": "Cl in place of Cu, with one Cu vacancy", "activation_energy_eV": {"r²SCAN": 1.37, "PBEsol": 1.58, "RPBE": 1.26}}, "segregation_energy_eV_negative_if_bound": {"r²SCAN": -0.46, "PBEsol": -0.52, "RPBE": -0.52}, "easiest_top_over_the_lowest_state_in_the_perfect_crystal_eV": {"r²SCAN": 0.89, "PBEsol": 1.01, "RPBE": 0.74}, "easiest_direction_less_the_perfect_crystal_eV": {"r²SCAN": -0.09, "PBEsol": -0.06, "RPBE": 0.01}, "agreement": "In r²SCAN and PBEsol the activation energy is lower along the interface. In RPBE the difference is within 0.05 eV of zero. They span 0.10 eV, or 111% of the largest.", "with_the_segregation_energy_counted": {"about": "That difference plus the segregation energy is the change in the activation energy of the flux of Cl, while it's dilute and in equilibrium with the perfect crystal. A strongly bound one soon fills its sites, and then gains less.", "easiest_direction_less_the_perfect_crystal_eV": {"r²SCAN": -0.55, "PBEsol": -0.58, "RPBE": -0.51}, "agreement": "The methods agree on the sign. In r²SCAN, PBEsol and RPBE that flux has a lower activation energy along the interface. They span 0.07 eV, or 12% of the largest."}, "log10_rates": {"about": "The common logarithm of (kT/h) exp(−E/kT), per second, with that activation energy as E. The prefactor is assumed, and entropies and correlation are left out, so it may be off by a few powers of ten.", "at_100_C": {"easiest direction": {"r²SCAN": -5.3, "PBEsol": -7.8, "RPBE": -4.0, "spread": 3.8}, "perfect crystal": {"r²SCAN": -6.6, "PBEsol": -8.7, "RPBE": -3.9, "spread": 4.8}}, "at_400_C": {"easiest direction": {"r²SCAN": 3.0, "PBEsol": 1.7, "RPBE": 3.8, "spread": 2.1}, "perfect crystal": {"r²SCAN": 2.4, "PBEsol": 1.2, "RPBE": 3.9, "spread": 2.7}}}}, "structures": {"of": "Cl in place of Cu, with one Cu vacancy, at the interface, relaxed in r²SCAN", "cell_A": [[0.0, 8.7579, 0.0], [-12.641, 0.0, 0.0], [0.0, 0.8356, 21.565]], "interface_at_z_A": 10.78, "symbols": "Mo Mo Mo Mo Mo Mo Mo Mo Mo Mo Mo Mo Mo Mo Mo Mo Cu Cu Cu Cu Cu Cu Cu Cu Cu Cu Cu Cu Cu Cu Cu Cu Cu Cu Cu Cu Mo Mo Mo Mo Mo Mo Mo Mo Mo Mo Mo Mo Mo Mo Mo Mo Mo Mo Mo Mo Mo Mo Mo Mo Mo Mo Mo Mo Mo Mo Mo Mo Mo Mo Mo Mo Mo Mo Mo Mo Mo Mo Mo Mo Mo Mo Mo Mo Cu Cu Cu Cu Cu Cu Cu Cu Cu Cu Cu Cu Cu Cu Cu Cu Cu Cu Cu Cu Cu Cu Cu Cu Cu Cu Cu Cu Cu Cu Cu Cu Cu Cu Cu Cu Cu Cu Cu Cu Cu Cu Cu Cu Cu Cu Cu Cu Cu Cu Cu Cu Cu Cu Cu Cu Cu Cu Cu Cu Cu Cu Cu Cu Cu Cu Cu Cu Cu Cu Cu Cu Cu Cu Cu Cu Cu Cu Cu Cu Cu Cu Cu Cu Cu Cu Cu Cu Cu Cu Cu Cu Cu Cu Cu Cu Cu Cu Cl", "lowest_form_A": [[-3.16, 2.21, 18.61], [-1.58, 4.44, 18.61], [-12.64, 2.3, 18.58], [-11.06, 4.5, 18.57], [-9.48, 2.3, 18.58], [-7.9, 4.44, 18.61], [-6.32, 2.21, 18.61], [-4.74, 4.38, 18.6], [-3.16, 6.59, 18.61], [-1.58, 8.82, 18.61], [-12.64, 6.68, 18.58], [-11.06, 8.88, 18.57], [-9.48, 6.68, 18.58], [-7.9, 8.82, 18.61], [-6.32, 6.59, 18.61], [-4.74, 8.76, 18.6], [-3.46, 3.55, 20.86], [-4.74, 1.41, 20.83], [-0.95, 3.27, 20.89], [-2.2, 1.24, 20.91], [-11.06, 3.08, 20.79], [-12.34, 0.94, 20.82], [-8.52, 3.27, 20.89], [-9.78, 0.94, 20.82], [-6.01, 3.55, 20.86], [-7.27, 1.24, 20.91], [-3.46, 7.93, 20.86], [-4.74, 5.79, 20.83], [-0.95, 7.64, 20.89], [-2.2, 5.62, 20.91], [-11.06, 7.46, 20.79], [-12.34, 5.32, 20.82], [-8.52, 7.64, 20.89], [-9.78, 5.32, 20.82], [-6.01, 7.93, 20.86], [-7.27, 5.62, 20.91], [-11.04, 2.29, 11.91], [-9.46, 4.46, 11.91], [-7.88, 2.24, 11.91], [-6.31, 4.4, 11.93], [-4.74, 2.2, 11.94], [-3.14, 4.41, 11.91], [-1.55, 2.29, 11.89], [-12.63, 4.47, 11.89], [-12.63, 2.27, 14.12], [-11.06, 4.47, 14.12], [-9.47, 2.27, 14.14], [-7.89, 4.43, 14.14], [-6.31, 2.23, 14.15], [-4.72, 4.41, 14.14], [-3.14, 2.23, 14.13], [-1.57, 4.44, 14.11], [-1.57, 2.26, 16.38], [-12.64, 4.47, 16.36], [-11.06, 2.29, 16.37], [-9.47, 4.46, 16.37], [-7.89, 2.25, 16.38], [-6.31, 4.42, 16.39], [-4.73, 2.22, 16.39], [-3.14, 4.42, 16.38], [-11.02, 6.67, 11.93], [-9.46, 8.85, 11.93], [-7.89, 6.61, 11.91], [-6.31, 8.78, 11.94], [-4.74, 6.57, 11.94], [-3.21, 8.79, 11.99], [-1.57, 6.61, 11.87], [-12.57, 8.88, 11.93], [-12.64, 6.66, 14.11], [-11.04, 8.85, 14.15], [-9.47, 6.64, 14.13], [-7.89, 8.81, 14.14], [-6.31, 6.6, 14.15], [-4.75, 8.79, 14.17], [-3.14, 6.6, 14.13], [-1.57, 8.82, 14.14], [-1.57, 6.63, 16.37], [-12.63, 8.84, 16.37], [-11.05, 6.66, 16.37], [-9.47, 8.84, 16.37], [-7.89, 6.63, 16.38], [-6.31, 8.8, 16.39], [-4.73, 6.59, 16.39], [-3.15, 8.8, 16.38], [-2.23, 1.83, 1.4], [-3.48, 4.06, 1.4], [-12.32, 1.73, 1.34], [-0.96, 3.97, 1.38], [-9.78, 1.73, 1.35], [-11.05, 3.91, 1.33], [-7.23, 1.84, 1.4], [-8.51, 3.97, 1.38], [-4.73, 1.89, 1.39], [-5.98, 4.06, 1.4], [-7.25, 3.28, 3.46], [-8.52, 1.07, 3.43], [-4.73, 3.3, 3.47], [-5.99, 1.1, 3.47], [-2.21, 3.28, 3.46], [-3.47, 1.1, 3.48], [-12.32, 3.23, 3.41], [-0.94, 1.06, 3.44], [-9.79, 3.24, 3.41], [-11.05, 1.04, 3.4], [-5.99, 2.56, 5.54], [-7.26, 0.35, 5.52], [-3.46, 2.57, 5.53], [-4.73, 0.38, 5.54], [-0.92, 2.51, 5.5], [-2.19, 0.36, 5.54], [-11.04, 2.5, 5.47], [-12.3, 0.31, 5.48], [-8.53, 2.52, 5.49], [-9.79, 0.31, 5.47], [-4.72, 1.89, 7.6], [-6.0, 4.07, 7.59], [-2.17, 1.83, 7.59], [-3.46, 4.08, 7.59], [-12.3, 1.72, 7.56], [-0.9, 3.94, 7.55], [-9.8, 1.73, 7.55], [-11.06, 3.9, 7.57], [-7.27, 1.84, 7.56], [-8.55, 3.96, 7.55], [-3.53, 1.41, 9.68], [-4.73, 3.63, 9.72], [-2.23, 3.43, 9.61], [-11.01, 0.85, 9.68], [-12.39, 2.97, 9.68], [-8.49, 1.04, 9.62], [-9.77, 3.08, 9.65], [-6.01, 1.34, 9.68], [-7.25, 3.39, 9.62], [-2.23, 6.22, 1.4], [-3.49, 8.44, 1.4], [-12.32, 6.11, 1.34], [-0.96, 8.35, 1.38], [-9.78, 6.11, 1.34], [-11.06, 8.29, 1.33], [-7.24, 6.21, 1.4], [-8.51, 8.35, 1.38], [-4.73, 6.27, 1.39], [-5.98, 8.44, 1.4], [-7.25, 7.66, 3.46], [-8.52, 5.45, 3.43], [-4.73, 7.68, 3.48], [-5.99, 5.48, 3.47], [-2.21, 7.66, 3.46], [-3.47, 5.48, 3.48], [-12.32, 7.62, 3.41], [-0.94, 5.44, 3.43], [-9.79, 7.62, 3.4], [-11.05, 5.42, 3.4], [-5.99, 6.94, 5.54], [-7.26, 4.73, 5.52], [-3.46, 6.94, 5.54], [-4.73, 4.76, 5.54], [-0.92, 6.89, 5.48], [-2.19, 4.73, 5.51], [-11.04, 6.88, 5.47], [-12.3, 4.69, 5.47], [-8.53, 6.9, 5.5], [-9.8, 4.69, 5.48], [-4.71, 6.28, 7.63], [-5.99, 8.45, 7.6], [-2.17, 6.2, 7.56], [-3.45, 8.43, 7.61], [-12.29, 6.1, 7.53], [-0.9, 8.33, 7.52], [-9.8, 6.11, 7.56], [-11.04, 8.29, 7.56], [-7.27, 6.21, 7.57], [-8.53, 8.35, 7.55], [-3.4, 5.82, 9.69], [-4.75, 7.98, 9.72], [-0.9, 5.36, 9.58], [-11.02, 5.18, 9.71], [-12.15, 7.38, 9.62], [-8.49, 5.41, 9.61], [-9.7, 7.48, 9.66], [-5.98, 5.73, 9.68], [-7.24, 7.77, 9.63], [-1.58, -0.22, 10.14]], "top_of_the_easiest_route_A": [[-3.16, 2.21, 18.61], [-1.58, 4.44, 18.61], [-12.64, 2.3, 18.58], [-11.06, 4.5, 18.57], [-9.48, 2.3, 18.58], [-7.9, 4.44, 18.61], [-6.32, 2.21, 18.61], [-4.74, 4.38, 18.6], [-3.16, 6.59, 18.61], [-1.58, 8.82, 18.61], [-12.64, 6.68, 18.58], [-11.06, 8.88, 18.57], [-9.48, 6.68, 18.58], [-7.9, 8.82, 18.61], [-6.32, 6.59, 18.61], [-4.74, 8.76, 18.6], [-3.46, 3.55, 20.86], [-4.74, 1.41, 20.83], [-0.95, 3.27, 20.89], [-2.2, 1.24, 20.91], [-11.06, 3.08, 20.79], [-12.34, 0.94, 20.82], [-8.52, 3.27, 20.89], [-9.78, 0.94, 20.82], [-6.01, 3.55, 20.86], [-7.27, 1.24, 20.91], [-3.46, 7.93, 20.86], [-4.74, 5.79, 20.83], [-0.95, 7.64, 20.89], [-2.2, 5.62, 20.91], [-11.06, 7.46, 20.79], [-12.34, 5.32, 20.82], [-8.52, 7.64, 20.89], [-9.78, 5.32, 20.82], [-6.01, 7.93, 20.86], [-7.27, 5.62, 20.91], [-10.92, 2.29, 11.86], [-9.26, 4.39, 11.94], [-7.71, 2.2, 11.96], [-6.15, 4.4, 11.95], [-4.58, 2.24, 11.92], [-3.0, 4.46, 11.91], [-1.45, 2.29, 11.95], [-12.46, 4.47, 11.85], [-12.52, 2.26, 14.09], [-10.95, 4.43, 14.12], [-9.37, 2.24, 14.14], [-7.78, 4.41, 14.17], [-6.2, 2.22, 14.16], [-4.62, 4.42, 14.15], [-3.04, 2.24, 14.13], [-1.46, 4.46, 14.12], [-1.51, 2.25, 16.37], [-12.57, 4.45, 16.36], [-10.99, 2.27, 16.36], [-9.41, 4.45, 16.38], [-7.83, 2.24, 16.39], [-6.24, 4.41, 16.39], [-4.66, 2.22, 16.39], [-3.08, 4.42, 16.38], [-10.79, 6.59, 11.94], [-9.26, 8.79, 11.97], [-7.69, 6.59, 11.97], [-6.13, 8.78, 11.94], [-4.57, 6.61, 11.93], [-3.0, 8.82, 11.9], [-1.38, 6.65, 11.88], [-12.46, 8.75, 11.91], [-12.52, 6.63, 14.12], [-10.95, 8.82, 14.11], [-9.36, 6.61, 14.16], [-7.79, 8.8, 14.16], [-6.2, 6.6, 14.16], [-4.62, 8.8, 14.15], [-3.04, 6.63, 14.14], [-1.47, 8.81, 14.12], [-1.5, 6.63, 16.38], [-12.57, 8.84, 16.36], [-10.99, 6.65, 16.36], [-9.41, 8.83, 16.38], [-7.83, 6.62, 16.39], [-6.24, 8.79, 16.39], [-4.66, 6.6, 16.39], [-3.08, 8.8, 16.38], [-2.34, 1.84, 1.38], [-3.6, 4.07, 1.38], [-12.42, 1.73, 1.34], [-1.06, 3.97, 1.36], [-9.88, 1.75, 1.35], [-11.14, 3.92, 1.33], [-7.34, 1.85, 1.42], [-8.61, 3.99, 1.4], [-4.84, 1.9, 1.39], [-6.09, 4.07, 1.41], [-7.44, 3.31, 3.48], [-8.71, 1.1, 3.45], [-4.93, 3.31, 3.48], [-6.18, 1.12, 3.49], [-2.41, 3.29, 3.42], [-3.67, 1.11, 3.46], [-12.51, 3.24, 3.38], [-1.14, 1.07, 3.4], [-9.97, 3.26, 3.43], [-11.24, 1.05, 3.39], [-6.27, 2.59, 5.56], [-7.53, 0.4, 5.55], [-3.74, 2.55, 5.52], [-5.0, 0.38, 5.54], [-1.23, 2.53, 5.44], [-2.48, 0.34, 5.49], [-11.34, 2.53, 5.45], [-12.6, 0.32, 5.45], [-8.79, 2.59, 5.52], [-10.06, 0.36, 5.48], [-5.08, 1.88, 7.59], [-6.37, 4.11, 7.63], [-2.53, 1.76, 7.57], [-3.82, 4.0, 7.57], [-12.7, 1.76, 7.45], [-1.32, 3.94, 7.52], [-10.14, 1.87, 7.49], [-11.48, 3.98, 7.51], [-7.62, 1.93, 7.63], [-8.95, 4.08, 7.68], [-3.94, 1.08, 9.62], [-5.16, 3.46, 9.65], [-1.51, 0.86, 9.7], [-2.7, 3.12, 9.66], [-12.84, 3.16, 9.59], [-8.98, 1.6, 9.71], [-10.57, 4.13, 9.74], [-6.41, 1.43, 9.72], [-7.73, 3.72, 9.76], [-2.34, 6.22, 1.38], [-3.6, 8.45, 1.38], [-12.42, 6.11, 1.34], [-1.06, 8.35, 1.36], [-9.88, 6.13, 1.36], [-11.14, 8.29, 1.33], [-7.34, 6.23, 1.42], [-8.61, 8.37, 1.39], [-4.85, 6.28, 1.39], [-6.09, 8.45, 1.41], [-7.45, 7.68, 3.49], [-8.71, 5.47, 3.47], [-4.94, 7.69, 3.47], [-6.19, 5.5, 3.49], [-2.41, 7.66, 3.43], [-3.68, 5.49, 3.45], [-12.5, 7.62, 3.4], [-1.14, 5.45, 3.39], [-9.98, 7.64, 3.43], [-11.24, 5.43, 3.4], [-6.29, 6.97, 5.56], [-7.55, 4.78, 5.57], [-3.75, 6.94, 5.51], [-5.01, 4.76, 5.54], [-1.23, 6.9, 5.45], [-2.49, 4.73, 5.48], [-11.33, 6.88, 5.47], [-12.61, 4.7, 5.43], [-8.82, 6.95, 5.56], [-10.07, 4.74, 5.53], [-5.1, 6.25, 7.59], [-6.35, 8.48, 7.62], [-2.57, 6.15, 7.54], [-3.79, 8.38, 7.58], [-12.74, 6.13, 7.48], [-1.29, 8.3, 7.56], [-10.24, 6.2, 7.68], [-11.42, 8.32, 7.46], [-7.65, 6.29, 7.64], [-8.88, 8.49, 7.59], [-3.93, 5.48, 9.62], [-5.14, 7.82, 9.65], [-1.49, 5.23, 9.66], [-2.61, 7.48, 9.64], [-12.02, 6.32, 9.74], [-8.94, 5.92, 9.75], [-10.17, 7.95, 9.61], [-6.41, 5.8, 9.72], [-7.68, 8.11, 9.75], [-11.69, 1.0, 9.85]]}, "notes_on_the_results": {"doubts": ["For Cl in place of Cu, with one Cu vacancy, at the interface: at its highest point along [-101] the two sides have sheared by 0.5 Å, which one defect couldn't do to a wide interface, so that barrier may depend on the cell's width.", "For Cl in place of Cu, with one Cu vacancy, at the interface: its highest hop along [-101] moves 5 atoms at once, by 8.1 Å in all, in a cell only 8.8 Å wide, so its barrier may depend on that width.", "For Cl as an interstitial, or on a site beside an interstitial Cu atom, at the interface: at its highest point along [1-21] the two sides have sheared by 0.4 Å, which one defect couldn't do to a wide interface, so that barrier may depend on the cell's width."]}, "run_times": ["search for forms and paths on the learned potential PET-MAD, 26 runs (107 to 185 atoms): 2 to 4,580 s each on 8 vCPUs (AMD EPYC, Intel Xeon).", "search for forms and paths on the learned potential PET-MAD, 3 runs (183 to 185 atoms): 2 to 10,405 s each on 16 vCPUs (AMD EPYC, Intel Xeon).", "force constants on the learned potential PET-MAD, from which DFT's optimiser starts, 25 runs (183 to 185 atoms): 58 to 520 s each on 8 vCPUs (AMD EPYC, Intel Xeon).", "r²SCAN relaxations of forms, paths and saddles in the DFT code, 31 runs (183 to 185 atoms): 20 to 259 s each on one H100.", "r²SCAN single point, with a search for lower electronic states, in the DFT code, 29 runs (107 to 185 atoms): 32 to 67 s each on one H100.", "PBEsol stresses of the perfect crystal, for its lattice, in the DFT code (1 atoms): 4 s on 16 vCPUs (AMD EPYC).", "PBEsol single point, with a search for lower electronic states, in the DFT code, 15 runs (183 to 185 atoms): 26 to 39 s each on one H100.", "RPBE stresses of the perfect crystal, for its lattice, in the DFT code (1 atoms): 5 s on 16 vCPUs (AMD EPYC).", "RPBE single point, with a search for lower electronic states, in the DFT code, 15 runs (183 to 185 atoms): 28 to 32 s each on one H100.", "r²SCAN relaxations of forms, paths and saddles in the DFT code (183 atoms): 3,315 s on 16 vCPUs (Intel Xeon 6975P-C).", "r²SCAN single point, with a search for lower electronic states, in the DFT code (184 atoms): 65 s on one H200.", "r²SCAN relaxations of forms, paths and saddles in the DFT code, 5 runs (107 to 108 atoms): 131 to 845 s each on 8 vCPUs (AMD EPYC, Intel Xeon).", "PBEsol single point, with a search for lower electronic states, in the DFT code, 4 runs (107 to 108 atoms): 364 to 733 s each on 8 vCPUs (AMD EPYC, Intel Xeon).", "RPBE single point, with a search for lower electronic states, in the DFT code, 4 runs (107 to 108 atoms): 389 to 1,819 s each on 8 vCPUs (AMD EPYC, AMD EPYC 9755, Intel Xeon).", "r²SCAN single point, with a search for lower electronic states, in the DFT code (108 atoms): 371 s on 16 vCPUs (AMD EPYC)."]}